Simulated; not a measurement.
{"formula": "Ti5AuSn3", "space_group": "Ima2", "property": "Bader charges", "method": {"name": "r²SCAN, with Bader's analysis of the density", "program": "our DFT code", "known_error": "In our tests on over 100 crystals, our DFT code's and VASP's mean charges of an element differed by 0.01 e in the median, and by about 0.3 e at most, in perchlorates, where our DFT code's match a calculation with all the electrons."}, "notes": ["Sites are numbered by element in the order of the structure's list, and are given only where an element's atoms differ by 0.05 e or more.", "A Bader charge is not an oxidation state: in a salt it's usually smaller, and in an alloy it also counts how the atoms share the space.", "Our own script averages the atoms' charges, and gives any maximum of the density on a bond between two like atoms of a non-metal or metalloid to those atoms.", "Electrons between the atoms, as in an electride, count as an atom's unless the density has a maximum there.", "The values leave out spin–orbit coupling.", "The remaining notes are on the crystal's structure and ground state.", "r²SCAN can give a metal moments that are too large, or that the real one lacks, and can choose the wrong order."], "caution": "The crystal's structure or ground state is in some doubt; see the notes after the results.", "values": {"mean_charges_e": {"Ti": 1.1, "Au": -1.23, "Sn": -1.42}, "charges_of_unlike_sites_e": {"Ti1": 1.23, "Ti2": 1.2, "Ti3": 1.24, "Ti4": 1.13, "Ti5": 1.2, "Ti6": 0.98, "Ti7": 0.93, "Sn1": -1.44, "Sn2": -1.45, "Sn3": -1.63, "Sn4": -1.17, "Sn5": -1.42}, "mean_basin_volumes_Å3": {"Ti": 12.4, "Au": 22.5, "Sn": 27.6}}, "structure": {"cell": {"a": 11.3, "b": 14.356, "c": 8.263}, "sites": [["Ti", "4a", 0, 0, 0], ["Ti", "4b", 0.25, 0.0161, 0.4425], ["Ti", "4b", 0.25, 0.1334, 0.8361], ["Ti", "4b", 0.25, 0.646, 0.3869], ["Ti", "8c", 0.0164, 0.1409, 0.5772], ["Ti", "8c", 0.1239, 0.1661, 0.2205], ["Ti", "8c", 0.1282, 0.6661, 0.7201], ["Au", "8c", 0.1241, 0.5196, 0.2181], ["Sn", "4a", 0, 0, 0.3376], ["Sn", "4b", 0.25, 0.0031, 0.1032], ["Sn", "4b", 0.25, 0.2027, 0.5198], ["Sn", "4b", 0.25, 0.6809, 0.0387], ["Sn", "8c", 0.0023, 0.1904, 0.9103]], "relaxed_in": "r²SCAN", "starting_structure": "a calculated one from the Materials Project"}, "ground_state": {"method": "r²SCAN", "program": "our DFT code", "energy_above_hull_meV_per_atom": 5, "magnetic_order": "ferrimagnetic", "kind_of_order_is_decided_in_this_method": false}, "notes_on_the_results": {"notes": ["The remaining notes are on the crystal's structure and ground state.", "The crystal's relaxation began in space group P6_3/mcm with 18 atoms in the primitive cell, and didn't keep that symmetry.", "The magnetic order is undecided, since the lowest states are too close to rank with confidence."]}, "run_times": {"this_property": ["Our DFT code, r²SCAN single point with Bader charges (36 atoms, 180 k-points, spin-polarised): 24 min on 16 vCPUs (AMD EPYC)."]}}